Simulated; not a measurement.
{"material": "amorphous W₇₆La₂₄", "nominal_atomic_percent": {"La": 24.0, "W": 76.0}, "how_its_cells_were_made": "The learned potential PET-MAD-S 1.6 cooled 6 melts of about 100 atoms (starting temperature 2700 to 2900 K) at 21 to 23 K/ps, with its pressure corrected to DFT's, to 45% of their starting temperature, and then to 300 K in a few ps. VASP, in r²SCAN at one k-point, without spin, then relaxed each glass's atoms and volume at 0 K. So fast a quench leaves more disorder than a real glass has, and the composition may really crystallise or unmix.", "caution": "Some of these results are doubtful; see the notes after them.", "cell": "Number 1 of 6. One cell's values scatter about the glass's.", "atoms_in_the_cell": {"La": 24, "W": 76}, "structure": {"method": "A learned potential's quench, relaxed in r²SCAN by VASP.", "cubic_cell_side_angstrom": 12.913, "positions_angstrom": {"La": [[5.26, 2.07, 12.2], [6.45, 5.73, 12.14], [2.26, 9.41, 12.08], [2.99, 5.45, 12.21], [1.23, 11.94, 1.61], [2.09, 1.6, 11.91], [1.23, 5.25, 3.4], [11.23, 2.29, 3.45], [9.77, 2.84, 12.39], [10.7, 5.78, 2.43], [10.56, 11.57, 2.84], [7.29, 0.15, 2.24], [2.25, 7.04, 5.66], [8.69, 0.09, 10.9], [12.22, 8.35, 4.06], [8.16, 10.34, 0.5], [11.46, 8.54, 12.77], [4.69, 5.03, 2.1], [4.86, 11.77, 11.99], [12.53, 12.24, 11.32], [12.68, 4.55, 0.01], [1.95, 2.35, 2.18], [7.96, 3.55, 1.94], [2.02, 10.31, 4.01]], "W": [[6.41, 3.92, 4.77], [4.62, 10.07, 9.2], [2.95, 5.82, 8.8], [10.8, 0.77, 8.81], [5.69, 5.06, 9.19], [6.29, 8.07, 2.58], [4.29, 7.49, 10.38], [8.65, 8.12, 11.02], [8.46, 5.62, 9.59], [3.93, 12.85, 2.18], [5.18, 1.86, 3.39], [7.19, 8.17, 5.36], [7.63, 6.1, 3.71], [3.51, 9.92, 6.78], [11.37, 4.95, 10.21], [4.78, 7.43, 7.34], [3.42, 3.21, 9.43], [1.8, 4.18, 7.13], [2.35, 8.39, 8.78], [7.25, 10.33, 3.88], [0.02, 6.47, 7.97], [4.79, 8.96, 4.67], [5.1, 6.27, 4.8], [6.34, 12.27, 8.78], [6.02, 9.05, 11.56], [11.86, 5.21, 5.78], [9.37, 9.9, 5.53], [9.66, 3.12, 9.14], [3.35, 8.07, 2.57], [0.36, 0.06, 4.43], [12.22, 3.53, 7.9], [0.79, 9.53, 6.96], [2.06, 11.12, 9.11], [0.99, 2.45, 5.45], [3.57, 3.46, 4.77], [1.08, 4.23, 9.87], [7.56, 10.24, 9.83], [8.19, 1.85, 5.04], [5.6, 1.65, 5.99], [10.83, 7.39, 9.67], [3.18, 1.88, 7.09], [9.68, 6.0, 12.02], [7.32, 3.22, 10.27], [1.07, 1.58, 8.76], [12.88, 9.26, 9.63], [3.55, 0.31, 9.36], [7.6, 3.58, 7.33], [8.25, 7.22, 0.99], [7.36, 12.27, 5.77], [4.69, 8.07, 0.58], [9.96, 12.85, 5.85], [8.17, 1.1, 7.81], [9.07, 11.33, 7.87], [6.48, 10.11, 7.01], [1.55, 12.31, 6.81], [5.0, 11.7, 4.58], [4.93, 10.43, 2.2], [4.64, 4.46, 6.95], [8.75, 8.31, 7.96], [11.9, 11.04, 5.73], [10.28, 2.71, 6.51], [11.15, 8.83, 7.32], [6.57, 7.73, 9.17], [9.66, 7.09, 5.43], [4.44, 12.35, 7.03], [9.12, 4.48, 5.03], [3.05, 0.63, 4.68], [10.32, 10.08, 9.89], [12.15, 2.38, 10.51], [12.2, 11.51, 8.31], [12.23, 0.9, 6.7], [10.14, 5.57, 7.6], [0.69, 6.84, 10.4], [5.62, 2.05, 8.64], [7.29, 6.01, 6.82], [9.1, 8.51, 3.11]]}}, "density": {"method": "The volume that VASP's r²SCAN gave after the learned potential's quench.", "known_error": "Against 31 measured amorphous metals it was 3% high on average, and its root-mean-square error in a change was 9%.", "g_per_cm3": 13.3}, "resistivity": {"method": "Calculated by the Kubo–Greenwood formula, in r²SCAN without spin, by our plane-wave PAW DFT code, at 500 eV on a shifted 3×3×3 mesh. The formula's delta function is broadened to a half-width of 0.1 eV at 1/e of its height. The conductivity is averaged over the axes. The structure is VASP's relaxed one, with no thermal motion, so the temperature enters only by the Fermi function. Spin–orbit coupling, localisation beyond the cell, and a real sample's impurities, voids and surfaces are left out.", "known_error": "It narrowly missed our bar on 93 measured amorphous metals with under 40% of Mn, Fe and Co. It was about 10% low on average, and the root-mean-square error of the logarithm was 26% (32% among films), against 53% for one constant. By a split made afterwards, the 71 that are based on transition metals give 21% against 28%, with 83% of clearly different pairs in the right order, where our bar is 85%. All ten that measure over 300 µΩ cm came out at 0.4 to 0.7 of that. Only one of the 93 held nitrogen, and none was a boride or phosphide of an early transition metal.", "cautions": ["Some of these results are doubtful; see the notes after them."], "at_300_k_microohm_cm": 148.0, "at_other_broadenings_microohm_cm": {"0.05 eV": 156.0, "0.2 eV": 144.0, "0.4 eV": 137.0}, "notes_on_the_results": {"cautions": ["In this cell, the program found no broadening at which the conductivity is level at 300 K.", "Among the checked alloys that were calculated at 100 to 200 µΩ cm, one constant did as well as this method (22%), so a small difference from another such alloy may not be real."]}}, "density_of_states": {"method": "Our sums over the same levels, in r²SCAN without spin, by our plane-wave PAW DFT code, each broadened by exp(−x²/s²) with s = 0.15 eV, and counting both spins.", "known_error": "It wasn't checked against measurements. A measured Sommerfeld coefficient is larger than the bare one, by the electrons' coupling to vibrations and spins.", "at_the_fermi_level_per_ev_and_atom": 0.86}, "notes_on_the_results": {"caution": ["Some or all of this alloy's cells have partly unmixed, into domains about as wide as a cell. So the values can depend on the cell's size, and needn't be a uniform glass's."]}, "run_times": ["r²SCAN ground state and Kubo–Greenwood sums in our DFT code (100 atoms): 570 s on 16 vCPUs (AMD EPYC)."]}